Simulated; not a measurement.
{"formula": "KLaSnSe4", "space_group": "P2_1", "property": "Mössbauer parameters", "of": {"nucleus": "119Sn"}, "method": {"name": "r²SCAN+rVV10", "program": "dft", "known_error": "In our tests its isomer shifts missed 27 measured ones by 0.12 mm/s on average, and its splittings were typically a quarter off, and too large for tin(II)."}, "notes": ["The parameters are for atoms at rest. Velocities are for the γ ray of 23.87 keV. The splitting has the sign of eQVzz, for the excited level's tabulated quadrupole moment Q of −132 mb (Stone, IAEA, INDC(NDS)-0833, 2021).", "The isomer shift is against CaSnO₃ or SnO₂, from the density at the nucleus by a straight line that is fitted to the measured shifts of 27 sites. How well it ranks similar crystals hasn't been tested.", "Spin–orbit coupling is left out, which can move the gradients at and beside Sn. In our tests it moved some heavy elements' by next to nothing, and Bi's in Bi₂Se₃ by over half.", "Where the asymmetry is near 1, the signs and Vzz's axis say little.", "The remaining notes are on the crystal's structure and ground state.", "The gap in r²SCAN+rVV10 is typically 20 to 30% too narrow, by our tests."], "structure": {"cell": {"a": 7.141, "b": 7.223, "c": 8.886, "beta": 107.71}, "sites": [["K", "2a", 0.2533, 0, 0.4404], ["La", "2a", 0.2708, 1.003, 0.9436], ["Sn", "2a", 0.2722, 0.5328, 0.1831], ["Se", "2a", 0.0545, 0.6086, 0.9075], ["Se", "2a", 0.0656, 0.5507, 0.3626], ["Se", "2a", 0.464, 0.2811, 0.7661], ["Se", "2a", 0.4945, 0.2535, 0.2208]], "relaxed_in": "r²SCAN+rVV10", "starting_structure": "a calculated one from the Open Quantum Materials Database"}, "values": {"sites": {"Sn": {"isomer_shift_mm_per_s": 1.47, "quadrupole_splitting_mm_per_s": 0.5, "Vzz_1e21_V_per_m2": -5.34, "asymmetry": 0.91, "Vzz_axis": "at 22° to its shortest bond (to Se)"}}}, "ground_state": {"method": "r²SCAN+rVV10", "program": "dft", "energy_above_hull_meV_per_atom": 20, "magnetic_order": "none"}, "notes_on_the_results": {"notes": ["By Löwdin's projections, Sn's valence shell holds 1.21 s and 2.15 p electrons, of which the p orbital along the axis of Vzz holds 0.73 electrons, and the two across it 0.71 each on average. These counts move charge from anions to cations, so they compare only between sites with like neighbours, and to about 0.03 electron. In our tests an imbalance of under 0.2 electron followed the gradient poorly. In a few test crystals an s electron was worth about +3.6 mm/s of shift, and a p electron −0.4."]}, "run_times": {"this_property": ["r²SCAN+rVV10 single point with electric field gradients (14 atoms, 96 k-points): 25 s on 16 vCPUs (Intel Xeon).", "r²SCAN+rVV10 single point (14 atoms, 96 k-points): 40 s on 16 vCPUs (Intel Xeon).", "Together these used 17 vCPU-minutes."]}}